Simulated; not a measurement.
{"formula": "CsInNpBr6", "space_group": "P312", "property": "orbital make-up of the electronic states", "method": {"name": "r²SCAN+U (U = 1 eV on Np), with Löwdin's projections of the states", "program": "dft", "known_error": "We haven't tested it with a U on an f shell, and without a U another choice of orbitals often changes a share by 10 to 60% of itself, and typically moves a centre by 0.1 eV, or by 0.3 for an early metal's d and 0.7 for a metal's p."}, "notes": ["The DFT code projects the states on free atoms' orbitals, made orthogonal by Löwdin's method, and our own script averages over energy, so counts and shares are approximate.", "A shell's centre is the mean energy of the middle 80% of its filled states, over all its element's atoms, and its marks are the means around their 10% and 90% points. Its count includes its share of the bonds, so a formally empty shell has one too.", "Energies are from the valence-band top, and states are counted down to −12 eV, or −17 for Cs 5p, In 5s, In 5p, Np 6d and Br 4p. A shell may have gaps between its marks, so its centre is a mean and needn't be a level. Weight in a distant band can pull a mark far out, and the centre too.", "The U lowers the filled states of the shell that it acts on and raises the empty ones, so these figures depend on its size.", "In reality the 5f states of Np are much changed by spin–orbit coupling and by correlation, which are left out, so their figures are only a rough guide.", "The shares of the highest filled and the lowest empty state are means over any states that are degenerate with them. Those within 0.3 eV can differ, since a flatter band nearby can outweigh that state.", "The rest of the states lies in shells that aren't named, such as most elements' outer s, or in no orbital, as between the atoms. Most metals' empty p shells aren't projected on, so their neighbours' counts and shares take in part of that weight.", "The empty d shell of Cs isn't projected on, so the other atoms' shares take in part of that weight.", "The d shell of Np is wide enough to take in part of the neighbours' states, so its weight in the filled states can be too high.", "These states are calculated without spin–orbit coupling, which would split Br 4p, Cs 5p and In 5p.", "The remaining notes are on the crystal's structure and ground state.", "The ground state's moments on neptunium are the spins alone, without the orbital moments that spin–orbit coupling brings. The real moments on neptunium, and their order, may be quite different, or they may vanish.", "r²SCAN+U can choose the wrong magnetic order, or give one to a crystal that really has none."], "caution": "The crystal's structure or ground state is in some doubt; see the notes after the results.", "structure": {"cell": {"a": 8.084, "c": 7.266}, "sites": [["Cs", "1a", 0, 0, 0], ["In", "1d", "1/3", "2/3", 0.5], ["Np", "1f", "2/3", "1/3", 0.5], ["Br", "6l", 0.3944, 0.0429, 0.7194]], "relaxed_in": "r²SCAN+U (U = 1 eV on Np)", "starting_structure": "a calculated one from the Alexandria database"}, "values": {"filled_shells": {"Cs 5p": {"electrons_per_atom": 6.0, "centre_eV": -7.67, "lower_mark_eV": -7.7, "upper_mark_eV": -7.6}, "In 5s": {"electrons_per_atom": 1.9, "centre_eV": -2.02, "lower_mark_eV": -4.0, "upper_mark_eV": -0.1}, "In 5p": {"electrons_per_atom": 0.8, "centre_eV": null, "lower_mark_eV": null, "upper_mark_eV": -1.7}, "Np 6d": {"electrons_per_atom": 2.2, "centre_eV": null, "lower_mark_eV": null, "upper_mark_eV": -2.0}, "Np 5f": {"electrons_per_atom": 3.8, "centre_eV": -1.81, "lower_mark_eV": -2.4, "upper_mark_eV": -1.0}, "Br 4p": {"electrons_per_atom": 5.3, "centre_eV": -2.15, "lower_mark_eV": -3.2, "upper_mark_eV": -1.3}}, "shares_within_0.3_eV_of_the_valence_band_top_percent": {"In 5s": 45, "Br 4p": 41, "Np 5f": 8, "Np 6d": 4, "the rest": 2}, "shares_within_0.3_eV_of_the_conduction_band_bottom_percent": {"Np 5f": 82, "Br 4p": 15, "In 5s": 1, "the rest": 1}, "shares_of_the_highest_filled_state_percent": {"Br 4p": 46, "In 5s": 43, "Np 5f": 4, "Np 6d": 4, "the rest": 3}, "shares_of_the_lowest_empty_state_percent": {"Np 5f": 86, "Br 4p": 12, "the rest": 2}, "other_spins_edge_below_the_valence_band_top_eV": 0.07, "other_spins_edge_above_the_conduction_band_bottom_eV": 0.84, "top_and_bottom_have_opposite_spins": false}, "ground_state": {"method": "r²SCAN+U", "program": "dft", "energy_above_hull_meV_per_atom": 123, "magnetic_order": "ferromagnetic", "kind_of_order_is_decided_in_this_method": false}, "notes_on_the_results": {"notes": ["Part of In 5p lies far down, among the s bands, which pull its lower mark down to −14.3 eV, and can pull its centre too, which comes out at −4.21 eV, so neither is given as a value.", "Part of Np 6d lies far down, among the s bands, which pull its lower mark down to −14.4 eV, and can pull its centre too, which comes out at −4.41 eV, so neither is given as a value.", "The highest energy at which Cs 5p holds most of the states is −7.64 eV, and the next band begins 3.50 eV above that.", "The remaining notes are on the crystal's structure and ground state.", "The magnetic order is undecided, since the lowest states are too close to rank with confidence. The spins lie 7.3 Å or more apart and hardly couple, so they would be paramagnetic at all but the lowest temperatures.", "The gap depends on the order: in r²SCAN+U and on the same k-points, another state, with opposed spins and no net moment, has a gap that is 0.08 eV wider.", "The electrons with a U may settle in several states, and this is the lowest that a search found in this cell."]}, "run_times": {"this_property": ["r²SCAN+U single point with density of states (9 atoms, 4×4×4 k-mesh, 8×8×8 k-mesh for the density of states, spin-polarised): 55 s on 16 vCPUs (Intel Xeon)."]}}